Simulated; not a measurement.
{"material": "amorphous Zr₀.₉Dy₀.₁O₁.₉₅ on GaN", "family": "amorphous insulators on GaN and silicon carbide", "design": {"channel": "GaN", "host": "Zr", "guest": "Dy", "share": 0.1, "nitrogen": 0}, "what": "one periodic stack of amorphous Zr₀.₉Dy₀.₁O₁.₉₅ and GaN(0001), with two interfaces", "formula": "Dy4Ga120Zr32H18N120O79", "method": "Quenched from the melt with the learned potential PET-MAD, and partly relaxed in r²SCAN (our DFT code) with the channel's inner planes held. The barriers use this stack's line-up, HSE06 edges for the channel, and dielectric-dependent PBE0 edges for the vibrating glass. The channel is two mirrored halves, whose backs are capped with hydrogen and face each other across a gap.", "check_against_measurements": {"summary": "Barriers for holes were compared with 18 photoemission values from three groups, mostly of simple oxides on GaN. A change of insulator within one group's values was 0.63 eV off, against 1.03 eV for predicting no change, but among the metal oxides alone it was hardly better than predicting no change. Barriers for electrons failed the same check (1.6 eV off, no better than no change), and oxynitrides, the interface's own dipole and the other properties are unchecked.", "properties": {"barrier for holes": {"bar": "missed, with an error in a change of 0.63 eV, where 0.5 was allowed and predicting no change gives 1.03", "least_change_taken_as_resolved": "0.65 eV"}}, "failed": {"barrier for electrons": "an error in a change of 1.63 eV, against a bar of 0.50 and 1.60 for predicting no change"}}, "known_limit": "Against 12 measured cases on GaN and SiC, ten of this method's conduction edges were within about 0.8 eV, as often high as low. MgO's was about 3 eV too low, and that of an oxide of Al and Ti 1.5 eV too high. So a change in the barrier for electrons between insulators was no better than predicting none. Where our DFT code holds a lanthanide's 4f shell in the core, it uses pslibrary's PAW files with an added f projector. That projector was set by agreement with VASP, so a repeat in VASP isn't wholly independent.", "caveats": ["The learned potential treated Dy as Y. DFT has Dy with its 4f shell in the core, so the edges leave out any 4f levels.", "By our own rule, a cell is partly crystallised if its cations' strongest Bragg peak is over half a perfect crystal's. Glassy ones have 0.15 to 0.4 of it, and some lie between.", "The hybrid's gaps of these glasses can miss those of real films by about 2 eV either way. Silica's is 9.9 eV against a measured 8.9 (Afanas'ev and Stesmans, 2000), and MgO's barriers on GaN are 2.3 eV for holes and 0.1 for electrons, against a measured 1.2 and 2.8 (Supardan and colleagues, 2019)."], "against_photoemission": "This very pair wasn't compared. In the check's ZrO₂ on GaN, the insulator's conduction edge over the channel's valence edge is 0.32 eV below one group's measured value, and the barrier for holes is 0.75 eV above one group's measured value. This design may miss by another amount.", "quench_ps": 13.8, "partly_crystallised": false, "strongest_bragg_peak_of_the_cations": 0.311, "barriers_ev": {"electrons": 1.249, "holes": 1.095}, "r2scan_gap_at_one_k_point_ev": 2.158, "largest_force_left_ev_angstrom": 0.097, "structure_from_learned_potential": {"lattice_angstrom": [[9.567, 5.524, 0.0], [-9.567, 5.524, 0.0], [0.0, 0.0, 44.727]], "sites_fractional": [["Ga", 0.9958, 0.5002, 0.6273], ["Ga", 0.1624, 0.8333, 0.627], ["Ga", 0.9943, 0.9988, 0.6279], ["Ga", 0.162, 0.3317, 0.6293], ["Ga", 0.3296, 0.6647, 0.6267], ["Ga", 0.3282, 0.1694, 0.6267], ["Ga", 0.4955, 0.4973, 0.629], ["Ga", 0.6624, 0.827, 0.6289], ["Ga", 0.4973, 0.9936, 0.6252], ["Ga", 0.6598, 0.3286, 0.6268], ["Ga", 0.8306, 0.6673, 0.6249], ["Ga", 0.8271, 0.1669, 0.6285], ["N", 0.1634, 0.6666, 0.6131], ["N", 0.3308, 0.0014, 0.6135], ["N", 0.1608, 0.1668, 0.6132], ["N", 0.329, 0.4963, 0.6141], ["N", 0.4976, 0.8268, 0.6122], ["N", 0.4962, 0.3337, 0.613], ["N", 0.6601, 0.6619, 0.6129], ["N", 0.8252, 0.9975, 0.614], ["N", 0.6621, 0.1631, 0.6124], ["N", 0.8288, 0.4976, 0.6128], ["N", 0.9982, 0.8356, 0.6122], ["N", 0.9972, 0.3331, 0.6138], ["Ga", 0.1663, 0.6666, 0.5693], ["Ga", 0.3329, 0.0004, 0.5694], ["Ga", 0.1656, 0.1669, 0.5695], ["Ga", 0.3329, 0.4989, 0.5699], ["Ga", 0.5003, 0.8321, 0.569], ["Ga", 0.4998, 0.3338, 0.5694], ["Ga", 0.665, 0.6661, 0.5694], ["Ga", 0.8318, 0.9994, 0.5701], ["Ga", 0.6668, 0.1663, 0.5691], ["Ga", 0.8329, 0.4995, 0.5692], ["Ga", 0.0002, 0.8343, 0.569], ["Ga", 0.0, 0.3331, 0.5699], ["N", 0.0, 0.5, 0.5549], ["N", 0.1667, 0.8333, 0.5549], ["N", 0.0, 0.0, 0.5549], ["N", 0.1667, 0.3333, 0.5549], ["N", 0.3333, 0.6667, 0.5549], ["N", 0.3333, 0.1667, 0.5549], ["N", 0.5, 0.5, 0.5549], ["N", 0.6667, 0.8333, 0.5549], ["N", 0.5, 0.0, 0.5549], ["N", 0.6667, 0.3333, 0.5549], ["N", 0.8333, 0.6667, 0.5549], ["N", 0.8333, 0.1667, 0.5549], ["Ga", 0.0, 0.5, 0.5112], ["Ga", 0.1667, 0.8333, 0.5112], ["Ga", 0.0, 0.0, 0.5112], ["Ga", 0.1667, 0.3333, 0.5112], ["Ga", 0.3333, 0.6667, 0.5112], ["Ga", 0.3333, 0.1667, 0.5112], ["Ga", 0.5, 0.5, 0.5112], ["Ga", 0.6667, 0.8333, 0.5112], ["Ga", 0.5, 0.0, 0.5112], ["Ga", 0.6667, 0.3333, 0.5112], ["Ga", 0.8333, 0.6667, 0.5112], ["Ga", 0.8333, 0.1667, 0.5112], ["N", 0.1667, 0.6667, 0.4969], ["N", 0.3333, 1.0, 0.4969], ["N", 0.1667, 0.1667, 0.4969], ["N", 0.3333, 0.5, 0.4969], ["N", 0.5, 0.8333, 0.4969], ["N", 0.5, 0.3333, 0.4969], ["N", 0.6667, 0.6667, 0.4969], ["N", 0.8333, 1.0, 0.4969], ["N", 0.6667, 0.1667, 0.4969], ["N", 0.8333, 0.5, 0.4969], ["N", 0.0, 0.8333, 0.4969], ["N", 1.0, 0.3333, 0.4969], ["Ga", 0.1667, 0.6667, 0.4531], ["Ga", 0.3333, 1.0, 0.4531], ["Ga", 0.1667, 0.1667, 0.4531], ["Ga", 0.3333, 0.5, 0.4531], ["Ga", 0.5, 0.8333, 0.4531], ["Ga", 0.5, 0.3333, 0.4531], ["Ga", 0.6667, 0.6667, 0.4531], ["Ga", 0.8333, 1.0, 0.4531], ["Ga", 0.6667, 0.1667, 0.4531], ["Ga", 0.8333, 0.5, 0.4531], ["Ga", 0.0, 0.8333, 0.4531], ["Ga", 1.0, 0.3333, 0.4531], ["N", 0.0, 0.5, 0.4388], ["N", 0.1667, 0.8333, 0.4388], ["N", 0.0, 0.0, 0.4388], ["N", 0.1667, 0.3333, 0.4388], ["N", 0.3333, 0.6667, 0.4388], ["N", 0.3333, 0.1667, 0.4388], ["N", 0.5, 0.5, 0.4388], ["N", 0.6667, 0.8333, 0.4388], ["N", 0.5, 0.0, 0.4388], ["N", 0.6667, 0.3333, 0.4388], ["N", 0.8333, 0.6667, 0.4388], ["N", 0.8333, 0.1667, 0.4388], ["Ga", 0.0, 0.5, 0.395], ["Ga", 0.1667, 0.8333, 0.395], ["Ga", 0.0, 0.0, 0.395], ["Ga", 0.1667, 0.3333, 0.395], ["Ga", 0.3333, 0.6667, 0.395], ["Ga", 0.3333, 0.1667, 0.395], ["Ga", 0.5, 0.5, 0.395], ["Ga", 0.6667, 0.8333, 0.395], ["Ga", 0.5, 0.0, 0.395], ["Ga", 0.6667, 0.3333, 0.395], ["Ga", 0.8333, 0.6667, 0.395], ["Ga", 0.8333, 0.1667, 0.395], ["N", 0.1667, 0.6667, 0.3807], ["N", 0.3333, 1.0, 0.3807], ["N", 0.1667, 0.1667, 0.3807], ["N", 0.3333, 0.5, 0.3807], ["N", 0.5, 0.8333, 0.3807], ["N", 0.5, 0.3333, 0.3807], ["N", 0.6667, 0.6667, 0.3807], ["N", 0.8333, 1.0, 0.3807], ["N", 0.6667, 0.1667, 0.3807], ["N", 0.8333, 0.5, 0.3807], ["N", 0.0, 0.8333, 0.3807], ["N", 1.0, 0.3333, 0.3807], ["H", 0.3333, 1.0, 0.3579], ["H", 0.1667, 0.1667, 0.3579], ["H", 0.3333, 0.5, 0.3579], ["H", 0.5, 0.8333, 0.3579], ["H", 0.6667, 0.6667, 0.3579], ["H", 0.6667, 0.1667, 0.3579], ["H", 0.8333, 0.5, 0.3579], ["H", 0.0, 0.8333, 0.3579], ["H", 1.0, 0.3333, 0.3579], ["Ga", 0.0079, 0.5071, 0.0009], ["Ga", 0.1709, 0.8375, 0.0014], ["Ga", 0.0094, 0.01, 0.9989], ["Ga", 0.1721, 0.3397, 0.9988], ["Ga", 0.3375, 0.6723, 0.0029], ["Ga", 0.3403, 0.1744, 0.9978], ["Ga", 0.505, 0.5078, 0.0009], ["Ga", 0.671, 0.844, 0.0017], ["Ga", 0.5009, 0.0036, 0.0009], ["Ga", 0.6718, 0.3372, 0.0025], ["Ga", 0.8322, 0.6724, 0.0012], ["Ga", 0.8359, 0.1738, 0.0012], ["N", 0.1698, 0.6726, 0.0157], ["N", 0.336, 0.0071, 0.014], ["N", 0.1746, 0.1743, 0.0135], ["N", 0.337, 0.5031, 0.0148], ["N", 0.5037, 0.8403, 0.0156], ["N", 0.504, 0.3388, 0.0143], ["N", 0.6686, 0.6754, 0.0153], ["N", 0.8421, 0.0086, 0.0139], ["N", 0.667, 0.1686, 0.0156], ["N", 0.839, 0.5076, 0.0144], ["N", 0.0031, 0.8393, 0.014], ["N", 0.0053, 0.338, 0.0144], ["Ga", 0.1667, 0.6673, 0.0588], ["Ga", 0.3339, 0.0016, 0.0578], ["Ga", 0.1681, 0.1678, 0.0574], ["Ga", 0.3335, 0.4995, 0.0582], ["Ga", 0.5006, 0.8344, 0.0587], ["Ga", 0.4996, 0.3334, 0.0579], ["Ga", 0.6667, 0.6675, 0.0586], ["Ga", 0.8353, 0.0014, 0.0579], ["Ga", 0.6665, 0.1664, 0.0587], ["Ga", 0.8346, 0.5013, 0.0582], ["Ga", 0.0005, 0.8345, 0.0578], ["Ga", 0.0013, 0.3339, 0.058], ["N", 0.0, 0.5, 0.0724], ["N", 0.1667, 0.8333, 0.0724], ["N", 0.0, 0.0, 0.0724], ["N", 0.1667, 0.3333, 0.0724], ["N", 0.3333, 0.6667, 0.0724], ["N", 0.3333, 0.1667, 0.0724], ["N", 0.5, 0.5, 0.0724], ["N", 0.6667, 0.8333, 0.0724], ["N", 0.5, 0.0, 0.0724], ["N", 0.6667, 0.3333, 0.0724], ["N", 0.8333, 0.6667, 0.0724], ["N", 0.8333, 0.1667, 0.0724], ["Ga", 0.0, 0.5, 0.1161], ["Ga", 0.1667, 0.8333, 0.1161], ["Ga", 0.0, 0.0, 0.1161], ["Ga", 0.1667, 0.3333, 0.1161], ["Ga", 0.3333, 0.6667, 0.1161], ["Ga", 0.3333, 0.1667, 0.1161], ["Ga", 0.5, 0.5, 0.1161], ["Ga", 0.6667, 0.8333, 0.1161], ["Ga", 0.5, 0.0, 0.1161], ["Ga", 0.6667, 0.3333, 0.1161], ["Ga", 0.8333, 0.6667, 0.1161], ["Ga", 0.8333, 0.1667, 0.1161], ["N", 0.1667, 0.6667, 0.1304], ["N", 0.3333, 1.0, 0.1304], ["N", 0.1667, 0.1667, 0.1304], ["N", 0.3333, 0.5, 0.1304], ["N", 0.5, 0.8333, 0.1304], ["N", 0.5, 0.3333, 0.1304], ["N", 0.6667, 0.6667, 0.1304], ["N", 0.8333, 1.0, 0.1304], ["N", 0.6667, 0.1667, 0.1304], ["N", 0.8333, 0.5, 0.1304], ["N", 0.0, 0.8333, 0.1304], ["N", 1.0, 0.3333, 0.1304], ["Ga", 0.1667, 0.6667, 0.1742], ["Ga", 0.3333, 1.0, 0.1742], ["Ga", 0.1667, 0.1667, 0.1742], ["Ga", 0.3333, 0.5, 0.1742], ["Ga", 0.5, 0.8333, 0.1742], ["Ga", 0.5, 0.3333, 0.1742], ["Ga", 0.6667, 0.6667, 0.1742], ["Ga", 0.8333, 1.0, 0.1742], ["Ga", 0.6667, 0.1667, 0.1742], ["Ga", 0.8333, 0.5, 0.1742], ["Ga", 0.0, 0.8333, 0.1742], ["Ga", 1.0, 0.3333, 0.1742], ["N", 0.0, 0.5, 0.1885], ["N", 0.1667, 0.8333, 0.1885], ["N", 0.0, 0.0, 0.1885], ["N", 0.1667, 0.3333, 0.1885], ["N", 0.3333, 0.6667, 0.1885], ["N", 0.3333, 0.1667, 0.1885], ["N", 0.5, 0.5, 0.1885], ["N", 0.6667, 0.8333, 0.1885], ["N", 0.5, 0.0, 0.1885], ["N", 0.6667, 0.3333, 0.1885], ["N", 0.8333, 0.6667, 0.1885], ["N", 0.8333, 0.1667, 0.1885], ["Ga", 0.0, 0.5, 0.2323], ["Ga", 0.1667, 0.8333, 0.2323], ["Ga", 0.0, 0.0, 0.2323], ["Ga", 0.1667, 0.3333, 0.2323], ["Ga", 0.3333, 0.6667, 0.2323], ["Ga", 0.3333, 0.1667, 0.2323], ["Ga", 0.5, 0.5, 0.2323], ["Ga", 0.6667, 0.8333, 0.2323], ["Ga", 0.5, 0.0, 0.2323], ["Ga", 0.6667, 0.3333, 0.2323], ["Ga", 0.8333, 0.6667, 0.2323], ["Ga", 0.8333, 0.1667, 0.2323], ["N", 0.1667, 0.6667, 0.2466], ["N", 0.3333, 1.0, 0.2466], ["N", 0.1667, 0.1667, 0.2466], ["N", 0.3333, 0.5, 0.2466], ["N", 0.5, 0.8333, 0.2466], ["N", 0.5, 0.3333, 0.2466], ["N", 0.6667, 0.6667, 0.2466], ["N", 0.8333, 1.0, 0.2466], ["N", 0.6667, 0.1667, 0.2466], ["N", 0.8333, 0.5, 0.2466], ["N", 0.0, 0.8333, 0.2466], ["N", 1.0, 0.3333, 0.2466], ["H", 0.3333, 1.0, 0.2694], ["H", 0.1667, 0.1667, 0.2694], ["H", 0.3333, 0.5, 0.2694], ["H", 0.5, 0.8333, 0.2694], ["H", 0.6667, 0.6667, 0.2694], ["H", 0.6667, 0.1667, 0.2694], ["H", 0.8333, 0.5, 0.2694], ["H", 0.0, 0.8333, 0.2694], ["H", 1.0, 0.3333, 0.2694], ["O", 0.1727, 0.8461, 0.9595], ["O", 0.9915, 0.5089, 0.6692], ["Zr", 0.9913, 0.7287, 0.6976], ["O", 0.3282, 0.2341, 0.7779], ["O", 0.8271, 0.2006, 0.906], ["Zr", 0.2227, 0.2412, 0.8144], ["O", 0.3222, 0.1812, 0.6681], ["O", 0.7157, 0.9604, 0.7825], ["O", 0.2868, 0.3969, 0.8449], ["O", 0.4914, 0.0002, 0.9589], ["Zr", 0.1623, 0.5268, 0.6982], ["O", 0.5013, 0.6113, 0.7992], ["Zr", 0.8505, 0.0959, 0.8142], ["O", 0.6365, 0.789, 0.6704], ["O", 0.6703, 0.8754, 0.9606], ["O", 0.1315, 0.1676, 0.7232], ["O", 0.0225, 0.5022, 0.9598], ["O", 0.1553, 0.8398, 0.6684], ["Zr", 0.5615, 0.3888, 0.9341], ["O", 0.4335, 0.6203, 0.9133], ["O", 0.6753, 0.2732, 0.732], ["O", 0.3968, 0.314, 0.9044], ["O", 0.3208, 0.655, 0.6686], ["O", 0.0615, 0.6183, 0.7205], ["O", 0.7887, 0.5349, 0.7081], ["Zr", 0.4879, 0.813, 0.6947], ["O", 0.0603, 0.5005, 0.777], ["Zr", 0.3312, 0.3217, 0.6996], ["O", 0.178, 0.9889, 0.9087], ["O", 0.3295, 0.6687, 0.9629], ["Zr", 0.4265, 0.4905, 0.8797], ["O", 0.72, 0.9245, 0.8431], ["Zr", 0.5441, 0.3123, 0.7571], ["O", 0.3392, 0.8565, 0.8493], ["O", 0.6529, 0.3072, 0.6673], ["O", 0.4914, 0.487, 0.6718], ["O", 0.8365, 0.1957, 0.6698], ["O", 0.9784, 0.7105, 0.8962], ["Zr", 0.1432, 0.7136, 0.8678], ["O", 0.2401, 0.4295, 0.7272], ["O", 0.8288, 0.048, 0.7289], ["O", 0.7355, 0.4132, 0.9066], ["Zr", 0.9953, 0.8333, 0.9373], ["O", 0.8771, 0.5096, 0.8444], ["Dy", 0.1836, 0.7354, 0.7604], ["Zr", 0.5396, 0.9141, 0.8632], ["O", 0.857, 0.8517, 0.9094], ["O", 0.8266, 0.7037, 0.9603], ["O", 0.0475, 0.025, 0.9574], ["O", 0.51, 0.0236, 0.902], ["Zr", 0.7857, 0.5705, 0.8735], ["O", 0.6308, 0.5648, 0.9059], ["O", 0.3398, 0.724, 0.7878], ["Zr", 0.226, 0.5526, 0.93], ["Zr", 0.0045, 0.9384, 0.8729], ["Zr", 0.059, 0.3342, 0.7609], ["O", 0.3639, 0.198, 0.9556], ["O", 0.2121, 0.9332, 0.7884], ["Zr", 0.9663, 0.1503, 0.6941], ["O", 0.8099, 0.1869, 0.9609], ["O", 0.162, 0.3372, 0.6725], ["O", 0.0355, 0.1819, 0.7897], ["Dy", 0.4176, 0.5874, 0.754], ["O", 0.1568, 0.5629, 0.8483], ["O", 0.3233, 0.6877, 0.7246], ["O", 0.2541, 0.7523, 0.9081], ["O", 0.0485, 0.1317, 0.8937], ["O", 0.788, 0.7653, 0.7921], ["O", 0.1841, 0.345, 0.957], ["O", 0.4924, 0.9609, 0.722], ["O", 0.1735, 0.8966, 0.726], ["Zr", 0.2022, 0.2087, 0.9273], ["O", 0.3799, 0.1841, 0.7239], ["Zr", 0.329, 0.9449, 0.9268], ["O", 0.8436, 0.2518, 0.7846], ["O", 0.6862, 0.3467, 0.9612], ["Zr", 0.0117, 0.2956, 0.8815], ["Zr", 0.6553, 0.7193, 0.8274], ["O", 0.0017, 0.9539, 0.7684], ["Zr", 0.31, 0.5875, 0.8191], ["O", 0.8501, 0.7635, 0.849], ["Dy", 0.6557, 0.0852, 0.7537], ["Zr", 0.8001, 0.875, 0.7517], ["Zr", 0.6634, 0.0315, 0.9321], ["Zr", 0.647, 0.7322, 0.9284], ["O", 0.9753, 0.3383, 0.7185], ["O", 0.8337, 0.6928, 0.6654], ["O", 0.9865, 0.6694, 0.7914], ["Zr", 0.6716, 0.631, 0.6968], ["O", 0.5791, 0.0658, 0.835], ["O", 0.9817, 0.0198, 0.668], ["O", 0.0296, 0.4672, 0.9042], ["O", 0.0214, 0.0442, 0.8336], ["O", 0.508, 0.4584, 0.7304], ["O", 0.5402, 0.5257, 0.96], ["Dy", 0.351, 0.0163, 0.6915], ["Zr", 0.3882, 0.0332, 0.8178], ["O", 0.4685, 0.691, 0.853], ["O", 0.6047, 0.7434, 0.7278], ["Zr", 0.1967, 0.0627, 0.7506], ["O", 0.5026, 0.1273, 0.7795], ["O", 0.6986, 0.4277, 0.7858], ["Zr", 0.8771, 0.4548, 0.8004], ["O", 0.6031, 0.538, 0.8516], ["O", 0.8643, 0.7881, 0.7198], ["O", 0.1103, 0.8621, 0.8469], ["O", 0.2438, 0.4238, 0.7884], ["O", 0.4768, 0.951, 0.6653], ["Zr", 0.8582, 0.368, 0.9335], ["O", 0.2148, 0.3905, 0.9018], ["Zr", 0.8051, 0.3665, 0.6954], ["O", 0.3308, 0.1573, 0.8352], ["O", 0.9302, 0.26, 0.8422], ["O", 0.6367, 0.8816, 0.9031], ["Zr", 0.9947, 0.8396, 0.8062]]}, "structure_after_r2scan": {"lattice_angstrom": [[9.567, 5.524, 0.0], [-9.567, 5.524, 0.0], [0.0, 0.0, 44.727]], "sites_fractional": [["Ga", 0.9954, 0.4953, 0.6273], ["Ga", 0.1615, 0.8286, 0.6267], ["Ga", 0.9942, 0.9947, 0.6272], ["Ga", 0.1624, 0.3273, 0.6293], ["Ga", 0.3289, 0.6604, 0.6265], ["Ga", 0.3286, 0.1643, 0.6269], ["Ga", 0.4954, 0.4928, 0.6291], ["Ga", 0.6618, 0.8222, 0.6288], ["Ga", 0.4975, 0.989, 0.6255], ["Ga", 0.6609, 0.3249, 0.6267], ["Ga", 0.8301, 0.6626, 0.6248], ["Ga", 0.8276, 0.1624, 0.6283], ["N", 0.1628, 0.6622, 0.6129], ["N", 0.3309, 0.9968, 0.6135], ["N", 0.1619, 0.1631, 0.6131], ["N", 0.3294, 0.4924, 0.614], ["N", 0.4973, 0.8225, 0.6121], ["N", 0.4965, 0.3295, 0.6131], ["N", 0.6599, 0.6577, 0.6128], ["N", 0.8248, 0.9933, 0.6138], ["N", 0.662, 0.1588, 0.6125], ["N", 0.8292, 0.4937, 0.6126], ["N", 0.9974, 0.8312, 0.6121], ["N", 0.9977, 0.3289, 0.6137], ["Ga", 0.1662, 0.6661, 0.5693], ["Ga", 0.3331, 1.0, 0.5695], ["Ga", 0.166, 0.1667, 0.5696], ["Ga", 0.3329, 0.4985, 0.57], ["Ga", 0.5003, 0.8317, 0.5691], ["Ga", 0.4998, 0.3335, 0.5695], ["Ga", 0.665, 0.6656, 0.5694], ["Ga", 0.8316, 0.999, 0.57], ["Ga", 0.6667, 0.1657, 0.5692], ["Ga", 0.8331, 0.499, 0.5692], ["Ga", 0.0001, 0.8338, 0.5689], ["Ga", 0.0002, 0.3327, 0.5699], ["N", 0.0, 0.5, 0.5549], ["N", 0.1667, 0.8333, 0.5549], ["N", 0.0, 0.0, 0.5549], ["N", 0.1667, 0.3333, 0.5549], ["N", 0.3333, 0.6667, 0.5549], ["N", 0.3333, 0.1667, 0.5549], ["N", 0.5, 0.5, 0.5549], ["N", 0.6667, 0.8333, 0.5549], ["N", 0.5, 0.0, 0.5549], ["N", 0.6667, 0.3333, 0.5549], ["N", 0.8333, 0.6667, 0.5549], ["N", 0.8333, 0.1667, 0.5549], ["Ga", 0.0, 0.5, 0.5112], ["Ga", 0.1667, 0.8333, 0.5112], ["Ga", 0.0, 0.0, 0.5112], ["Ga", 0.1667, 0.3333, 0.5112], ["Ga", 0.3333, 0.6667, 0.5112], ["Ga", 0.3333, 0.1667, 0.5112], ["Ga", 0.5, 0.5, 0.5112], ["Ga", 0.6667, 0.8333, 0.5112], ["Ga", 0.5, 0.0, 0.5112], ["Ga", 0.6667, 0.3333, 0.5112], ["Ga", 0.8333, 0.6667, 0.5112], ["Ga", 0.8333, 0.1667, 0.5112], ["N", 0.1667, 0.6667, 0.4969], ["N", 0.3333, 1.0, 0.4969], ["N", 0.1667, 0.1667, 0.4969], ["N", 0.3333, 0.5, 0.4969], ["N", 0.5, 0.8333, 0.4969], ["N", 0.5, 0.3333, 0.4969], ["N", 0.6667, 0.6667, 0.4969], ["N", 0.8333, 1.0, 0.4969], ["N", 0.6667, 0.1667, 0.4969], ["N", 0.8333, 0.5, 0.4969], ["N", 0.0, 0.8333, 0.4969], ["N", 1.0, 0.3333, 0.4969], ["Ga", 0.1667, 0.6667, 0.4531], ["Ga", 0.3333, 1.0, 0.4531], ["Ga", 0.1667, 0.1667, 0.4531], ["Ga", 0.3333, 0.5, 0.4531], ["Ga", 0.5, 0.8333, 0.4531], ["Ga", 0.5, 0.3333, 0.4531], ["Ga", 0.6667, 0.6667, 0.4531], ["Ga", 0.8333, 1.0, 0.4531], ["Ga", 0.6667, 0.1667, 0.4531], ["Ga", 0.8333, 0.5, 0.4531], ["Ga", 0.0, 0.8333, 0.4531], ["Ga", 1.0, 0.3333, 0.4531], ["N", 0.0, 0.5, 0.4388], ["N", 0.1667, 0.8333, 0.4388], ["N", 0.0, 0.0, 0.4388], ["N", 0.1667, 0.3333, 0.4388], ["N", 0.3333, 0.6667, 0.4388], ["N", 0.3333, 0.1667, 0.4388], ["N", 0.5, 0.5, 0.4388], ["N", 0.6667, 0.8333, 0.4388], ["N", 0.5, 0.0, 0.4388], ["N", 0.6667, 0.3333, 0.4388], ["N", 0.8333, 0.6667, 0.4388], ["N", 0.8333, 0.1667, 0.4388], ["Ga", 0.0, 0.5, 0.395], ["Ga", 0.1667, 0.8333, 0.395], ["Ga", 0.0, 0.0, 0.395], ["Ga", 0.1667, 0.3333, 0.395], ["Ga", 0.3333, 0.6667, 0.395], ["Ga", 0.3333, 0.1667, 0.395], ["Ga", 0.5, 0.5, 0.395], ["Ga", 0.6667, 0.8333, 0.395], ["Ga", 0.5, 0.0, 0.395], ["Ga", 0.6667, 0.3333, 0.395], ["Ga", 0.8333, 0.6667, 0.395], ["Ga", 0.8333, 0.1667, 0.395], ["N", 0.1667, 0.6667, 0.3807], ["N", 0.3333, 1.0, 0.3807], ["N", 0.1667, 0.1667, 0.3807], ["N", 0.3333, 0.5, 0.3807], ["N", 0.5, 0.8333, 0.3807], ["N", 0.5, 0.3333, 0.3807], ["N", 0.6667, 0.6667, 0.3807], ["N", 0.8333, 1.0, 0.3807], ["N", 0.6667, 0.1667, 0.3807], ["N", 0.8333, 0.5, 0.3807], ["N", 0.0, 0.8333, 0.3807], ["N", 1.0, 0.3333, 0.3807], ["H", 0.3333, 1.0, 0.3579], ["H", 0.1667, 0.1667, 0.3579], ["H", 0.3333, 0.5, 0.3579], ["H", 0.5, 0.8333, 0.3579], ["H", 0.6667, 0.6667, 0.3579], ["H", 0.6667, 0.1667, 0.3579], ["H", 0.8333, 0.5, 0.3579], ["H", 0.0, 0.8333, 0.3579], ["H", 1.0, 0.3333, 0.3579], ["Ga", 0.0073, 0.5059, 0.0002], ["Ga", 0.1706, 0.8363, 0.001], ["Ga", 0.01, 0.0097, 0.9982], ["Ga", 0.1715, 0.3387, 0.9983], ["Ga", 0.3373, 0.6725, 0.0017], ["Ga", 0.3405, 0.1752, 0.998], ["Ga", 0.5052, 0.5072, 0.0006], ["Ga", 0.6708, 0.8434, 0.0012], ["Ga", 0.5009, 0.0034, 0.9996], ["Ga", 0.6723, 0.337, 0.0024], ["Ga", 0.8317, 0.6719, 0.0009], ["Ga", 0.8351, 0.1724, 0.0005], ["N", 0.1696, 0.6714, 0.0154], ["N", 0.3362, 0.0067, 0.0135], ["N", 0.1741, 0.1741, 0.0134], ["N", 0.3367, 0.5033, 0.0142], ["N", 0.5035, 0.8403, 0.0151], ["N", 0.5051, 0.3393, 0.0144], ["N", 0.6685, 0.6753, 0.0151], ["N", 0.8423, 0.0079, 0.0135], ["N", 0.6667, 0.1676, 0.0152], ["N", 0.8394, 0.5077, 0.0142], ["N", 0.0032, 0.8391, 0.0137], ["N", 0.0045, 0.3369, 0.014], ["Ga", 0.1667, 0.6671, 0.0585], ["Ga", 0.3341, 0.0015, 0.0576], ["Ga", 0.1679, 0.1679, 0.0573], ["Ga", 0.3334, 0.4997, 0.0578], ["Ga", 0.5004, 0.8345, 0.0584], ["Ga", 0.4999, 0.3336, 0.058], ["Ga", 0.6666, 0.6676, 0.0584], ["Ga", 0.8353, 0.0013, 0.0577], ["Ga", 0.6662, 0.166, 0.0584], ["Ga", 0.8348, 0.5015, 0.0581], ["Ga", 0.0005, 0.8346, 0.0576], ["Ga", 0.0011, 0.3337, 0.0577], ["N", 0.0, 0.5, 0.0724], ["N", 0.1667, 0.8333, 0.0724], ["N", 0.0, 0.0, 0.0724], ["N", 0.1667, 0.3333, 0.0724], ["N", 0.3333, 0.6667, 0.0724], ["N", 0.3333, 0.1667, 0.0724], ["N", 0.5, 0.5, 0.0724], ["N", 0.6667, 0.8333, 0.0724], ["N", 0.5, 0.0, 0.0724], ["N", 0.6667, 0.3333, 0.0724], ["N", 0.8333, 0.6667, 0.0724], ["N", 0.8333, 0.1667, 0.0724], ["Ga", 0.0, 0.5, 0.1161], ["Ga", 0.1667, 0.8333, 0.1161], ["Ga", 0.0, 0.0, 0.1161], ["Ga", 0.1667, 0.3333, 0.1161], ["Ga", 0.3333, 0.6667, 0.1161], ["Ga", 0.3333, 0.1667, 0.1161], ["Ga", 0.5, 0.5, 0.1161], ["Ga", 0.6667, 0.8333, 0.1161], ["Ga", 0.5, 0.0, 0.1161], ["Ga", 0.6667, 0.3333, 0.1161], ["Ga", 0.8333, 0.6667, 0.1161], ["Ga", 0.8333, 0.1667, 0.1161], ["N", 0.1667, 0.6667, 0.1304], ["N", 0.3333, 1.0, 0.1304], ["N", 0.1667, 0.1667, 0.1304], ["N", 0.3333, 0.5, 0.1304], ["N", 0.5, 0.8333, 0.1304], ["N", 0.5, 0.3333, 0.1304], ["N", 0.6667, 0.6667, 0.1304], ["N", 0.8333, 1.0, 0.1304], ["N", 0.6667, 0.1667, 0.1304], ["N", 0.8333, 0.5, 0.1304], ["N", 0.0, 0.8333, 0.1304], ["N", 1.0, 0.3333, 0.1304], ["Ga", 0.1667, 0.6667, 0.1742], ["Ga", 0.3333, 1.0, 0.1742], ["Ga", 0.1667, 0.1667, 0.1742], ["Ga", 0.3333, 0.5, 0.1742], ["Ga", 0.5, 0.8333, 0.1742], ["Ga", 0.5, 0.3333, 0.1742], ["Ga", 0.6667, 0.6667, 0.1742], ["Ga", 0.8333, 1.0, 0.1742], ["Ga", 0.6667, 0.1667, 0.1742], ["Ga", 0.8333, 0.5, 0.1742], ["Ga", 0.0, 0.8333, 0.1742], ["Ga", 1.0, 0.3333, 0.1742], ["N", 0.0, 0.5, 0.1885], ["N", 0.1667, 0.8333, 0.1885], ["N", 0.0, 0.0, 0.1885], ["N", 0.1667, 0.3333, 0.1885], ["N", 0.3333, 0.6667, 0.1885], ["N", 0.3333, 0.1667, 0.1885], ["N", 0.5, 0.5, 0.1885], ["N", 0.6667, 0.8333, 0.1885], ["N", 0.5, 0.0, 0.1885], ["N", 0.6667, 0.3333, 0.1885], ["N", 0.8333, 0.6667, 0.1885], ["N", 0.8333, 0.1667, 0.1885], ["Ga", 0.0, 0.5, 0.2323], ["Ga", 0.1667, 0.8333, 0.2323], ["Ga", 0.0, 0.0, 0.2323], ["Ga", 0.1667, 0.3333, 0.2323], ["Ga", 0.3333, 0.6667, 0.2323], ["Ga", 0.3333, 0.1667, 0.2323], ["Ga", 0.5, 0.5, 0.2323], ["Ga", 0.6667, 0.8333, 0.2323], ["Ga", 0.5, 0.0, 0.2323], ["Ga", 0.6667, 0.3333, 0.2323], ["Ga", 0.8333, 0.6667, 0.2323], ["Ga", 0.8333, 0.1667, 0.2323], ["N", 0.1667, 0.6667, 0.2466], ["N", 0.3333, 1.0, 0.2466], ["N", 0.1667, 0.1667, 0.2466], ["N", 0.3333, 0.5, 0.2466], ["N", 0.5, 0.8333, 0.2466], ["N", 0.5, 0.3333, 0.2466], ["N", 0.6667, 0.6667, 0.2466], ["N", 0.8333, 1.0, 0.2466], ["N", 0.6667, 0.1667, 0.2466], ["N", 0.8333, 0.5, 0.2466], ["N", 0.0, 0.8333, 0.2466], ["N", 1.0, 0.3333, 0.2466], ["H", 0.3333, 1.0, 0.2694], ["H", 0.1667, 0.1667, 0.2694], ["H", 0.3333, 0.5, 0.2694], ["H", 0.5, 0.8333, 0.2694], ["H", 0.6667, 0.6667, 0.2694], ["H", 0.6667, 0.1667, 0.2694], ["H", 0.8333, 0.5, 0.2694], ["H", 0.0, 0.8333, 0.2694], ["H", 1.0, 0.3333, 0.2694], ["O", 0.1695, 0.8366, 0.9592], ["O", 0.9916, 0.4978, 0.669], ["Zr", 0.9905, 0.7142, 0.6973], ["O", 0.3301, 0.2223, 0.7777], ["O", 0.8304, 0.1953, 0.9046], ["Zr", 0.2259, 0.2282, 0.8143], ["O", 0.3243, 0.1698, 0.6684], ["O", 0.7194, 0.9458, 0.7822], ["O", 0.294, 0.3834, 0.8447], ["O", 0.4917, 0.9963, 0.9575], ["Zr", 0.1629, 0.512, 0.6981], ["O", 0.4999, 0.5966, 0.7999], ["Zr", 0.8564, 0.076, 0.8136], ["O", 0.6337, 0.7783, 0.6698], ["O", 0.67, 0.87, 0.96], ["O", 0.1311, 0.1508, 0.7228], ["O", 0.02, 0.4954, 0.9592], ["O", 0.1523, 0.8295, 0.6679], ["Zr", 0.558, 0.3792, 0.9348], ["O", 0.4327, 0.6093, 0.914], ["O", 0.6723, 0.2554, 0.732], ["O", 0.3959, 0.3028, 0.9042], ["O", 0.3172, 0.6449, 0.6681], ["O", 0.0609, 0.6033, 0.7199], ["O", 0.7894, 0.5211, 0.7086], ["Zr", 0.4865, 0.7993, 0.6947], ["O", 0.0576, 0.483, 0.7762], ["Zr", 0.3334, 0.3082, 0.7005], ["O", 0.1797, 0.9779, 0.9087], ["O", 0.3281, 0.6731, 0.9617], ["Zr", 0.4276, 0.4797, 0.8798], ["O", 0.7117, 0.9054, 0.8417], ["Zr", 0.5444, 0.2951, 0.7581], ["O", 0.3259, 0.8035, 0.8453], ["O", 0.6596, 0.303, 0.6669], ["O", 0.4903, 0.4758, 0.6718], ["O", 0.8381, 0.1851, 0.6696], ["O", 0.9761, 0.6973, 0.8972], ["Zr", 0.1233, 0.6741, 0.867], ["O", 0.2424, 0.4136, 0.7273], ["O", 0.8251, 0.0297, 0.7279], ["O", 0.7278, 0.3961, 0.9062], ["Zr", 0.9946, 0.827, 0.9371], ["O", 0.8995, 0.5129, 0.8471], ["Dy", 0.1788, 0.7159, 0.7602], ["Zr", 0.5307, 0.888, 0.8629], ["O", 0.8619, 0.8463, 0.9084], ["O", 0.8237, 0.7002, 0.9598], ["O", 0.0482, 0.0221, 0.9567], ["O", 0.502, 0.999, 0.9006], ["Zr", 0.7848, 0.5579, 0.8744], ["O", 0.6306, 0.5558, 0.9059], ["O", 0.3372, 0.7022, 0.7863], ["Zr", 0.225, 0.5419, 0.9302], ["Zr", 0.0111, 0.927, 0.8727], ["Zr", 0.0605, 0.3176, 0.7609], ["O", 0.3647, 0.2043, 0.9564], ["O", 0.2066, 0.9113, 0.7876], ["Zr", 0.965, 0.1361, 0.6942], ["O", 0.8083, 0.1788, 0.9599], ["O", 0.1629, 0.3277, 0.6721], ["O", 0.0419, 0.1631, 0.7885], ["Dy", 0.4156, 0.5732, 0.7547], ["O", 0.1451, 0.5179, 0.8494], ["O", 0.3216, 0.6709, 0.7244], ["O", 0.2471, 0.7321, 0.9062], ["O", 0.0562, 0.1273, 0.8911], ["O", 0.7858, 0.7449, 0.7918], ["O", 0.1836, 0.3432, 0.9564], ["O", 0.4918, 0.9453, 0.7222], ["O", 0.1718, 0.8816, 0.7258], ["Zr", 0.201, 0.2027, 0.9265], ["O", 0.3796, 0.168, 0.7245], ["Zr", 0.3233, 0.9203, 0.9259], ["O", 0.8495, 0.2324, 0.7837], ["O", 0.6884, 0.3438, 0.9612], ["Zr", 0.0174, 0.2964, 0.879], ["Zr", 0.6566, 0.7016, 0.8276], ["O", 0.9984, 0.9301, 0.7676], ["Zr", 0.3123, 0.5778, 0.8201], ["O", 0.8514, 0.7498, 0.8492], ["Dy", 0.6527, 0.0687, 0.7545], ["Zr", 0.7987, 0.8582, 0.7511], ["Zr", 0.6639, 0.0224, 0.9306], ["Zr", 0.6473, 0.7221, 0.9288], ["O", 0.9782, 0.3241, 0.7182], ["O", 0.8307, 0.6753, 0.6653], ["O", 0.9851, 0.6477, 0.7928], ["Zr", 0.6708, 0.6142, 0.6973], ["O", 0.5607, 0.0391, 0.8359], ["O", 0.9809, 0.0095, 0.6673], ["O", 0.0294, 0.4613, 0.9035], ["O", 0.0165, 0.0209, 0.8324], ["O", 0.5097, 0.4418, 0.7307], ["O", 0.5404, 0.5225, 0.9598], ["Dy", 0.3476, 0.001, 0.6919], ["Zr", 0.3769, 0.005, 0.8179], ["O", 0.4714, 0.6695, 0.854], ["O", 0.6031, 0.7258, 0.7277], ["Zr", 0.195, 0.0465, 0.7509], ["O", 0.4951, 0.1051, 0.7797], ["O", 0.7058, 0.4008, 0.7872], ["Zr", 0.8845, 0.4329, 0.8027], ["O", 0.6056, 0.519, 0.8514], ["O", 0.8621, 0.7737, 0.7188], ["O", 0.1124, 0.8412, 0.8472], ["O", 0.2421, 0.411, 0.789], ["O", 0.4759, 0.9406, 0.6653], ["Zr", 0.857, 0.3586, 0.933], ["O", 0.2155, 0.383, 0.901], ["Zr", 0.8059, 0.3526, 0.696], ["O", 0.3217, 0.1323, 0.8346], ["O", 0.9213, 0.2435, 0.8405], ["O", 0.6386, 0.8698, 0.9026], ["Zr", 0.9917, 0.8193, 0.8062]]}, "definitions": "The barrier for holes is the channel's valence edge less the insulator's, and that for electrons is the insulator's conduction edge less the channel's. By our own rule, the glass's valence edge passes over one filled level for every 20 anions, which in oxides usually puts it 0.2 to 0.7 eV under the highest, and with nitrogen can put it further. Its conduction edge passes over up to as many empty levels that are spread over fewer than ten atoms.", "run_times": ["r²SCAN and HSE06 on the channel's crystal in our DFT code (4 atoms): 11 s on 16 vCPUs (Intel Xeon).", "melt, quench and vibrations of the glass with PET-MAD, 6 runs (103 atoms): 957 to 1,817 s each on 4 vCPUs (AMD EPYC, Intel Xeon).", "r²SCAN relaxation of the glass in our DFT code, 6 runs (103 atoms): 109 to 394 s each on 16 vCPUs (AMD EPYC, Intel Xeon).", "levels of the glass in our DFT code, once with HSE06 and twice with dielectric-dependent PBE0, 6 runs (103 atoms): 258 to 409 s each on 16 vCPUs (AMD EPYC, Intel Xeon).", "melt and quench of the insulator on the channel with PET-MAD, 10 runs (283 atoms): 874 to 2,782 s each on 16 vCPUs (AMD EPYC, Intel Xeon).", "r²SCAN relaxation of the stack in our DFT code, 10 runs (373 atoms): 318 to 993 s each on 16 vCPUs (AMD EPYC, Intel Xeon)."]}